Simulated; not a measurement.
{"formula": "La4SiPTe2", "space_group": "P2/m", "property": "optical response and colour of a metal", "method": {"name": "r²SCAN+rVV10", "program": "dft", "known_error": "In our tests on 21 metals, its reflectance near 633 nm missed the measured one by 4 percentage points in the median, but by 19 to 28 in copper, TiN and AuAl₂, and in an earlier test by 38 in VN."}, "notes": ["The spectrum is that of independent particles, without local fields or spin–orbit coupling. The free electrons' damping isn't calculated, but taken as 0.1 eV. The transitions between bands are smeared by 0.1 eV, and their lifetimes, which would smooth peaks and dips, are left out.", "A reflectance is a flat surface's at normal incidence, and the colour is that of its mirror reflection in daylight. They and ε are means over polarisations. The film is free-standing and has that mean ε, and the sunlight is AM1.5G. The sphere is far smaller than the wavelength, and a value for a range is a mean over photon energy. The dip is the lowest clear local minimum from 390 to 750 nm, and its place is only rough.", "r²SCAN+rVV10 misplaces the f levels of La, so the transitions from or to them are unreliable.", "The lowest plasmon is taken as the first energy at which ε₁ rises through zero with an ε₂ under 2, or under 5 if that zero is sharp. The strongest peak of energy loss can lie far higher."], "structure": {"cell": {"a": 7.645, "b": 4.42, "c": 7.864, "beta": 108.89}, "sites": [["La", "2m", 0.2607, 0, 0.7802], ["La", "2n", 0.2414, 0.5, 0.2228], ["Si", "1a", 0, 0, 0], ["P", "1e", 0.5, 0.5, 0], ["Te", "1f", 0, 0.5, 0.5], ["Te", "1g", 0.5, 0, 0.5]], "relaxed_in": "r²SCAN+rVV10", "starting_structure": "a calculated one from the Alexandria database"}, "values": {"unscreened_plasma_energy_of_free_electrons_eV": 3.03, "least_unscreened_plasma_energy_over_polarisations_eV": 2.77, "polarisation_of_plasmon_and_onset": "in the direction in which the crystal conducts best", "lowest_plasmon_eV": 0.85, "interband_onset_eV": null, "width_of_clear_window_above_plasmon_eV": 0.0, "reflectance_percent": {"450 nm": 33, "550 nm": 29, "633 nm": 26, "650 nm": 26}, "permittivity_at_633_nm": {"ε1": 6.4, "ε2": 5.1}, "dip_in_reflectance": {"wavelength_nm": 630, "reflectance_percent": 26}, "interband_ε2": {"0.5 eV": 0.79, "0.75 eV": 0.54, "1 eV": 2.2, "1.25 eV": 6.6, "1.5 eV": 7.6, "2 eV": 4.9, "3 eV": 8.5, "5 eV": 8.6}, "colour_CIELAB": {"L*": 61, "a*": -3, "b*": -6, "C*": 6}, "sunlight_absorbed_by_an_opaque_piece_percent": 67, "daylight_through_a_10_nm_film_percent": 53, "width_of_hyperbolic_range_eV": 0.0, "absorption_of_a_small_sphere_in_water_um2_per_um3": {"400 to 700 nm": 11, "700 to 1350 nm": 6.4}, "mean_interband_ε2_from_800_to_2500_nm": 3.6}, "ground_state": {"method": "r²SCAN+rVV10", "program": "dft", "energy_above_hull_meV_per_atom": 1, "magnetic_order": "none"}, "notes_on_the_results": {"notes": ["The free electrons' plasma energy is 3.03 eV (3.2 along b, 3.1 at 3° from a and 2.8 nearly perpendicular to the ab plane). The plasmon is given for light polarised in the direction in which the crystal conducts best. With the transitions between bands, the lowest plasmon lies at 0.85 eV, where that polarisation's ε₁ rises through zero and ε₂, with the free electrons' part, is 3.2. With such a loss a zero counts only if its width is under a fifth of its energy, and this one's width is 0.16 eV, which depends on the assumed damping.", "Up to 8 eV, the mean ε₂ of the transitions between bands has local peaks of 7.7 at 1.5 eV, 8.5 at 3.0 eV and 10 at 4.2 eV. For light polarised in the direction in which the crystal conducts best, the ε₂ of the transitions between bands is already over 1 at 0.3 eV, the lowest energy that is looked at, so no onset is given. But it falls under 1 higher up. Counting only energies below 5 eV, it stays there longest from 0.42 eV, and that stretch ends at 0.77 eV. It is over 1 at the plasmon, so no clear window, in which it would stay under 1, opens there.", "At 633 nm, depending on the polarisation, the reflectance runs from 24 to 29%, a contrast of 4 points by the unrounded values.", "Between 0.5 and 5 eV, a small sphere of it in water absorbs with its most prominent peak at 0.79 eV, where its cross-section for each volume is 22 μm² per μm³ and ε is −3.6 + 2.4i for the polarisation that absorbs most. By 5 eV that cross-section has risen further, to 44. The sphere's plasmon needs ε₁ near −3.5 and a small ε₂.", "From 5.24 eV to 5.87 eV, ε₁ is negative for one polarisation and positive for another, and that is the widest of several such stretches. But to count as hyperbolic it has to be larger in size than ε₂ in both, and no such range is 0.05 eV wide. Within that stretch it comes nearest at 5.72 eV, where ε is −0.62 + 7.8i nearly perpendicular to the ab plane and 0.64 + 8.3i along b."]}, "run_times": {"this_property": ["r²SCAN+rVV10 single point with independent-particle optics (8 atoms, 240 k-points, 120-point k-mesh for the optics, 160 bands, k·p interpolation between the k-points): 36 s on 16 vCPUs (AMD EPYC)."]}}